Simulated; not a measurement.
{"title": "The residual resistivity of NiAl (CsCl type) with vacancies on sites of Ni, 11.8 for each 100 of all its sites, which is 24% of its Ni sites", "composition, at.%": {"Ni": 43.3, "Al": 56.7}, "the perfect crystal": "NiAl (CsCl type), Pm-3m (221)", "series": ["The residual resistivity of NiAl (CsCl type) with vacancies on sites of Ni", "The residual resistivity of NiAl (CsCl type) with defects, about 12 for each 100 of all the crystal's sites", "The residual resistivity of aluminides with vacancies on sites of the other element, about 12 for each 100 of all the crystal's sites"], "method": "The Kubo–Greenwood formula, summed by our own script on the levels and velocities of plane-wave PAW DFT in VASP 6.6.1, in r²SCAN, PBEsol and LDA, all on structures that PBEsol relaxed at 400 eV on 2×2×2 k-points. Each method has one self-consistent run on each cell, on 8 other inequivalent k-points, at 400 eV, with a Gaussian smearing of 0.1 eV and the PBE PAW datasets Al and Ni. These cells have no spin, since PBEsol, begun with parallel moments, had kept none over 0.15 μB by the end of its relaxation, though its iterations can lose weak ones. A periodic cell conducts perfectly by itself, so each one's conductivity, as a mean over directions, was summed with an added scattering rate η of 0.1 to 0.5 eV (a Lorentzian's half width), and fitted to 1/(ρ + aη) + cη. The result is the cells' mean ρ, and the extrapolation is our own. The atoms are at rest, so it leaves out phonons, as well as grain boundaries, surfaces, spin–orbit coupling and localisation beyond the cell.", "structures found by": "Three supercells of different shapes each had 106 Ni and 106 Al sites. In each, 25 random Ni atoms were taken out. Each cell was shaken and relaxed on the learned potential PET-MAD, and PBEsol then relaxed its atoms and its cell. The disorder is frozen in, and wasn't annealed. We didn't calculate whether the crystal would hold so much, or would hold it in this form, so a real film may instead have other defects, clusters or a second phase.", "our tests": "We compared about 680 of our results with about 3 defects for each 100 sites, in PBEsol, with the dilute limit by another method and program, which they needn't match exactly. In hosts with ample carriers, about 530 defects with no spin gave a median of 0.99 times that limit, with four fifths between 0.78 and 1.22 times, and all between 0.3 and 2.5. Another 70 weak scatterers, whose limit is under 5 µΩ·cm, gave 0.8 to 2.3 times, and 34 that were run with spin 0.2 to 1.9. In semimetals and other hosts with few carriers, 46 gave 0.1 to 3.3 times. That leaves out the cases that we call unresolved and ten whose guests lay in another place, and no larger amount was compared. The functionals share these errors, so their spread is no bound on them.", "lab check": "This method narrowly passed its lab check on crystals. r²SCAN (or PBEsol, for three with moments) was off by a factor of 1.32 on average, where our limit for passing is 1.35, against the measured residual resistivities of 21 crystals with 2 to 26% of vacancies or solutes. It gave 0.6 to 1.3 times the measured value, but 3.5 times for one nitride whose perfect crystal is unstable. It put in the right order all ten pairs that differ only in amount, and whose measured values differ by over 20%. None had interstitials or exchanged atoms, and none was of NiAl, TiN, Ru, Mo, Rh or Ir.", "results": {"r²SCAN": {"the residual resistivity, in µΩ·cm": 40.4, "the same from each cell alone, µΩ·cm": [38.0, 37.0, 46.1], "the same from η of 0.2 to 0.6 eV, µΩ·cm": 43.1, "the same for the perfect crystal, which should give zero, µΩ·cm": 0.3, "states at the Fermi level, per eV and atom": 0.36, "the perfect crystal's states there": 0.38}, "PBEsol": {"the residual resistivity, in µΩ·cm": 37.8, "the same from each cell alone, µΩ·cm": [35.6, 34.2, 43.6], "the same from η of 0.2 to 0.6 eV, µΩ·cm": 40.4, "the same for the perfect crystal, which should give zero, µΩ·cm": 0.3, "states at the Fermi level, per eV and atom": 0.38, "the perfect crystal's states there": 0.39}, "LDA": {"the residual resistivity, in µΩ·cm": 37.2, "the same from each cell alone, µΩ·cm": [35.1, 33.4, 43.3], "the same from η of 0.2 to 0.6 eV, µΩ·cm": 39.8, "the same for the perfect crystal, which should give zero, µΩ·cm": 0.3, "states at the Fermi level, per eV and atom": 0.37, "the perfect crystal's states there": 0.39}}, "the methods' range, as % of their mean": 8, "the resistivity over the number of defects for each 100 of all the sites, µΩ·cm": {"r²SCAN": 3.4, "PBEsol": 3.2, "LDA": 3.2}, "each element's rough share of the states at the Fermi level within the atoms' spheres, in r²SCAN, %": {"Ni": 87, "Al": 13}, "the relaxed cells, in PBEsol": {"density, g/cm³": 5.25, "the perfect crystal's density, g/cm³": 6.1, "swelling over the perfect crystal with as many sites, % by volume (unsure by 0.5 points or more)": -2.6, "the largest principal strain of any cell against the perfect crystal, at equal volumes, % (unsure by up to 2 points)": 0.2, "rms move of the atoms from their sites, Å": 0.07, "shortest and typical distance from an atom of the first element to the nearest of the second, Å": {"Ni–Ni": [2.7, 2.76], "Ni–Al": [2.38, 2.43], "Al–Al": [2.67, 2.74]}}, "the first cell": {"vectors, Å": [[-0.01, -11.338, 5.666], [2.818, -5.644, -11.288], [14.174, 2.846, 2.831]], "atoms, Å": [["Al", 4.17, -9.85, -7.0], ["Al", 4.2, -15.54, -4.2], ["Al", 4.14, -12.75, -4.21], ["Al", 4.24, -12.84, -1.4], ["Al", 4.25, -9.9, -4.31], ["Al", 4.23, -9.89, -1.39], ["Al", 4.26, -9.95, 1.45], ["Al", 4.31, -9.92, 4.25], ["Al", 4.19, -7.11, -7.04], ["Al", 4.24, -7.0, -4.26], ["Al", 4.17, -7.02, -1.45], ["Al", 4.25, -7.03, 1.48], ["Al", 4.32, -7.07, 4.24], ["Al", 4.21, -4.2, -7.08], ["Al", 4.24, -4.23, -4.26], ["Al", 4.26, -4.17, -1.37], ["Al", 4.33, -4.25, 1.46], ["Al", 7.03, -9.88, -7.03], ["Al", 4.28, -12.8, 1.47], ["Al", 4.28, -1.46, -1.47], ["Al", 4.27, -1.45, 1.37], ["Al", 7.06, -15.54, -4.26], ["Al", 7.15, -12.74, -4.22], ["Al", 7.11, -12.73, -1.4], ["Al", 7.05, -9.88, -4.18], ["Al", 7.1, -9.92, -1.45], ["Al", 7.04, -9.94, 1.49], ["Al", 7.0, -9.9, 4.26], ["Al", 6.99, -7.06, -6.99], ["Al", 7.03, -7.07, -4.24], ["Al", 7.09, -7.06, -1.39], ["Al", 7.05, -7.02, 1.48], ["Al", 7.05, -7.03, 4.3], ["Al", 9.86, -12.7, -4.24], ["Al", 7.03, -4.23, -6.97], ["Al", 7.08, -4.23, -4.31], ["Al", 7.06, -4.21, -1.33], ["Al", 7.0, -4.24, 1.43], ["Al", 7.1, -4.33, 4.24], ["Al", 7.01, -12.73, 1.45], ["Al", 6.99, -1.42, -1.4], ["Al", 7.04, -1.43, 1.42], ["Al", 9.93, -7.03, -7.05], ["Al", 9.87, -15.52, -4.23], ["Al", 9.81, -12.73, -1.38], ["Al", 9.93, -9.97, -4.2], ["Al", 9.87, -9.93, -1.43], ["Al", 9.92, -9.89, 1.45], ["Al", 9.95, -9.97, 4.28], ["Al", 9.94, -7.05, -4.2], ["Al", 9.92, -7.06, -1.39], ["Al", 9.91, -7.11, 1.43], ["Al", 9.89, -7.02, 4.31], ["Al", 12.72, -12.65, -4.22], ["Al", 9.88, -4.2, -7.01], ["Al", 9.86, -4.21, -4.25], ["Al", 9.93, -4.2, -1.35], ["Al", 9.97, -4.16, 1.43], ["Al", 9.94, -4.24, 4.29], ["Al", 9.84, -1.45, -4.28], ["Al", 9.96, -1.4, -1.35], ["Al", 9.97, -1.4, 1.43], ["Al", 12.77, -7.11, -7.07], ["Al", 9.93, 1.37, 1.39], ["Al", 12.82, -12.75, -1.4], ["Al", 12.79, -9.95, -4.26], ["Al", 12.78, -9.95, -1.42], ["Al", 12.73, -9.88, 1.45], ["Al", 12.72, -9.97, 4.27], ["Al", 12.82, -7.05, -4.21], ["Al", 12.78, -7.0, -1.42], ["Al", 12.77, -7.09, 1.44], ["Al", 12.73, -7.03, 4.29], ["Al", 12.7, -7.02, 7.08], ["Al", 12.75, -4.17, -7.04], ["Al", 12.85, -4.21, -4.19], ["Al", 12.72, -4.18, -1.37], ["Al", 12.71, -4.18, 1.45], ["Al", 12.66, -4.2, 4.27], ["Al", 15.56, -9.81, -4.16], ["Al", 12.82, -1.47, -4.24], ["Al", 12.76, -1.45, -1.44], ["Al", 12.66, -1.42, 1.41], ["Al", 12.77, -1.4, 4.31], ["Al", 12.73, 1.37, 1.36], ["Al", 15.57, -4.2, -6.99], ["Al", 15.53, -12.69, -1.37], ["Al", 15.62, -9.95, -1.43], ["Al", 15.64, -9.94, 1.39], ["Al", 1.44, -12.8, 1.47], ["Al", 15.57, -7.03, -4.21], ["Al", 15.58, -7.07, -1.48], ["Al", 1.4, -9.9, -1.38], ["Al", 1.4, -9.9, 1.41], ["Al", 1.41, -9.94, 4.25], ["Al", 15.6, -4.26, -4.27], ["Al", 15.53, -4.19, -1.45], ["Al", 1.46, -7.05, -1.42], ["Al", 1.43, -7.09, 1.42], ["Al", 4.2, -12.67, -7.0], ["Al", 15.62, -1.44, -4.29], ["Al", 1.46, -4.33, -4.25], ["Al", 1.48, -4.25, -1.46], ["Al", 1.35, -4.19, 1.48], ["Al", 1.43, -1.45, -1.45], ["Al", 4.19, -7.09, -9.87], ["Ni", 14.16, -2.85, 5.61], ["Ni", 16.94, -14.13, -2.78], ["Ni", 2.82, -14.18, -5.69], ["Ni", 2.82, -11.28, -2.78], ["Ni", 2.88, -11.4, 0.04], ["Ni", 2.79, -11.31, 2.83], ["Ni", 2.82, -8.41, -5.58], ["Ni", 2.81, -8.53, -2.88], ["Ni", 2.85, -8.46, 0.0], ["Ni", 2.85, -8.51, 2.88], ["Ni", 2.85, -5.66, -8.48], ["Ni", 2.84, -5.59, 0.06], ["Ni", 2.75, -5.62, 2.87], ["Ni", 2.81, -2.88, -5.63], ["Ni", 2.78, -2.86, 0.04], ["Ni", 2.89, -0.03, -0.04], ["Ni", 5.58, -14.12, -5.62], ["Ni", 5.73, -14.15, -2.82], ["Ni", 5.72, -11.36, -5.6], ["Ni", 5.58, -11.35, -2.83], ["Ni", 5.67, -11.31, -0.05], ["Ni", 5.71, -8.47, -8.49], ["Ni", 5.63, -8.44, -2.77], ["Ni", 5.66, -8.48, 0.03], ["Ni", 5.66, -8.48, 2.8], ["Ni", 5.6, -5.66, -8.46], ["Ni", 5.65, -5.6, -2.81], ["Ni", 5.63, -5.69, -0.03], ["Ni", 5.71, -2.89, -2.85], ["Ni", 5.65, -2.78, 2.91], ["Ni", 5.67, 0.0, 0.04], ["Ni", 8.46, -14.21, -2.79], ["Ni", 8.44, -11.24, -5.62], ["Ni", 8.45, -11.29, 0.07], ["Ni", 8.52, -11.35, 2.86], ["Ni", 8.53, -8.5, -5.62], ["Ni", 8.51, -8.44, -2.84], ["Ni", 8.46, -8.52, 0.03], ["Ni", 8.45, -8.48, 2.89], ["Ni", 8.55, -8.53, 5.66], ["Ni", 8.44, -5.63, -8.45], ["Ni", 8.5, -5.7, -5.65], ["Ni", 8.47, -5.63, -2.81], ["Ni", 8.49, -5.63, 0.06], ["Ni", 8.57, -5.64, 2.81], ["Ni", 8.46, -2.81, -2.76], ["Ni", 8.53, -2.77, 0.04], ["Ni", 8.45, -2.86, 2.83], ["Ni", 8.42, 0.0, -0.02], ["Ni", 11.27, -14.1, -2.79], ["Ni", 11.34, -11.34, -2.76], ["Ni", 11.33, -11.35, 0.01], ["Ni", 11.34, -11.4, 2.79], ["Ni", 11.32, -8.46, -5.63], ["Ni", 11.37, -8.51, -2.83], ["Ni", 11.35, -8.48, -0.01], ["Ni", 11.31, -8.47, 2.92], ["Ni", 11.32, -8.47, 5.68], ["Ni", 11.34, -5.63, -8.47], ["Ni", 11.37, -5.63, -5.61], ["Ni", 11.32, -5.58, -2.79], ["Ni", 11.33, -5.67, 0.06], ["Ni", 11.31, -5.65, 2.82], ["Ni", 11.34, -2.81, -5.62], ["Ni", 11.29, -2.82, -2.86], ["Ni", 11.37, 0.02, 2.9], ["Ni", 14.15, -14.17, -2.88], ["Ni", 14.12, -11.3, 0.07], ["Ni", 14.21, -11.33, 2.82], ["Ni", 14.11, -8.49, -2.78], ["Ni", 14.22, -8.51, -0.04], ["Ni", 14.19, -8.53, 2.85], ["Ni", 14.14, -8.5, 5.68], ["Ni", 14.1, -5.65, -5.68], ["Ni", 14.17, -5.58, 0.05], ["Ni", 14.11, -5.62, 2.87], ["Ni", 14.16, -5.59, 5.7], ["Ni", 14.16, -2.8, 0.04], ["Ni", 14.21, -2.79, 2.83], ["Ni", 14.17, -0.08, -0.03], ["Ni", 14.15, 0.0, 2.76]]}, "run_times": ["relaxations with the learned potential PET-MAD, and not DFT, 4 runs (187 to 212 atoms): 32 to 176 s each on 4 vCPUs (AMD EPYC, Intel Xeon).", "PBEsol test for moments, in VASP, 4 runs (187 to 212 atoms): 1,214 to 1,815 s each on 32 vCPUs (AMD EPYC, Intel Xeon).", "PBEsol relaxation, in VASP, 5 runs (187 to 212 atoms): 422 to 1,971 s each on 32 vCPUs (AMD EPYC, Intel Xeon).", "r²SCAN single point with optical matrix elements, in VASP, 6 runs (187 to 212 atoms): 1,308 to 4,125 s each on 32 vCPUs (AMD EPYC, Intel Xeon).", "PBEsol single point with optical matrix elements, in VASP, 6 runs (187 to 212 atoms): 844 to 1,746 s each on 32 vCPUs (AMD EPYC, Intel Xeon).", "LDA single point with optical matrix elements, in VASP, 6 runs (187 to 212 atoms): 981 to 3,003 s each on 32 vCPUs (AMD EPYC)."]}